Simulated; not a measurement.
{"formula": "Ta2NiS5", "space_group": "Cmcm", "property": "electric field gradients and quadrupole couplings", "method": {"name": "r²SCAN+rVV10", "program": "our DFT code", "known_error": "In our tests on 74 crystals, 83 quadrupole couplings of various elements lay typically 10% from the measured ones, and within 25% four times in five, though small ones can be far off."}, "notes": ["The gradients are for atoms at rest. Vzz is the tensor's principal value of largest size. A coupling is the size of eQVzz/h, for the isotope's tabulated quadrupole moment Q (Stone, IAEA, INDC(NDS)-0833, 2021). A site's number counts its element's sites in the structure's order.", "Spin–orbit coupling is left out, which can move the gradients at and beside Ta. In our tests it moved some heavy elements' by next to nothing, and Bi's in Bi₂Se₃ by over half.", "The gradient at Ni is less sure than the known error says. In our repeats of gradients over 0.3 × 10²¹ V/m² that passed our other checks, our DFT code's and VASP's sizes differed by over a quarter at 17 of 48 sites of Ni and 12 of 44 of Ir, against 4% of all others."], "caution": "Some of these results are doubtful; see the notes after them.", "structure": {"cell": {"a": 3.415, "b": 12.221, "c": 15.107}, "sites": [["Ni", "4c", 0, 0.2003, 0.25], ["Ta", "8f", 0, 0.2777, 0.6092], ["S", "4c", 0, 0.8196, 0.25], ["S", "8f", 0, 0.0862, 0.1368], ["S", "8f", 0, 0.3512, 0.0493]], "relaxed_in": "r²SCAN+rVV10", "starting_structure": "a calculated one from the Materials Project"}, "values": {"sites": {"Ni": {"Vzz_1e21_V_per_m2": 3.33, "asymmetry": 0.52, "isotope": "61Ni", "quadrupole_coupling_size_MHz": 13.0, "highest_NQR_line_MHz": 6.8}, "Ta": {"Vzz_1e21_V_per_m2": 6.29, "asymmetry": 0.67, "isotope": "181Ta", "quadrupole_coupling_size_MHz": 482, "highest_NQR_line_MHz": 98.5}, "S1": {"Vzz_1e21_V_per_m2": 4.47, "asymmetry": 0.29, "Vzz_axis": "along a", "isotope": "33S", "quadrupole_coupling_size_MHz": 7.5, "highest_NQR_line_MHz": 3.8}, "S2": {"Vzz_1e21_V_per_m2": 6.17, "asymmetry": 0.3, "Vzz_axis": "at 22° to its shortest bond (to Ni)", "isotope": "33S", "quadrupole_coupling_size_MHz": 10.4, "highest_NQR_line_MHz": 5.26}, "S3": {"Vzz_1e21_V_per_m2": -2.15, "asymmetry": 0.06, "Vzz_axis": "at 62° to its shortest bond (to Ta)", "isotope": "33S", "quadrupole_coupling_size_MHz": 3.61, "highest_NQR_line_MHz": 1.81}}}, "ground_state": {"method": "r²SCAN+rVV10", "program": "our DFT code", "energy_above_hull_meV_per_atom": 1, "magnetic_order": "none"}, "notes_on_the_results": {"notes": ["By Löwdin's projections, S1's p orbital along the axis of Vzz holds 1.45 electrons, and the two across it 1.53 each on average; S2's p orbital along the axis of Vzz holds 1.42 electrons, and the two across it 1.52 each on average; S3's p orbital along the axis of Vzz holds 1.57 electrons, and the two across it 1.50 each on average. These counts move charge from anions to cations, so they compare only between sites with like neighbours, and to about 0.03 electron. In our tests an imbalance of under 0.2 electron followed the gradient poorly.", "At Ni and Ta, a coarser mesh of k-points may change the gradient by up to a quarter, or by 0.04 × 10²¹ V/m² where it is small.", "The remaining notes are on the crystal's structure and ground state.", "The ground state's bands, in r²SCAN+rVV10, touch or overlap only slightly, and that functional can close a real gap."]}, "run_times": {"this_property": ["Our DFT code, r²SCAN+rVV10 single point with electric field gradients, 2 runs (16 atoms): 20 s (300 k-points) and 34 s (720 k-points) on 16 vCPUs (AMD EPYC).", "Our DFT code, r²SCAN+rVV10 single point (16 atoms, 300 k-points): 22 s on 16 vCPUs (AMD EPYC).", "Together these used 20 vCPU-minutes."]}}